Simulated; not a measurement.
{"formula": "Cs4AsF", "space_group": "C2/c", "property": "orbital make-up of the electronic states", "method": {"name": "r²SCAN+rVV10, with Löwdin's projections of the states", "program": "our DFT code", "known_error": "In our tests on 61 crystals, our DFT code and VASP agreed within 0.05 eV on a centre and 1 point on a share nine times in ten, but another choice of orbitals often changes a share by 10 to 60% of itself, and typically moves a centre by 0.1 eV, or by 0.3 for an early metal's d and 0.7 for a metal's p."}, "notes": ["Our DFT code projects the states on free atoms' orbitals, made orthogonal by Löwdin's method, and our own script averages over energy, so counts and shares are approximate.", "A shell's centre is the mean energy of the middle 80% of its filled states, over all its element's atoms, and its marks are the means around their 10% and 90% points. Its count includes its share of the bonds, so a formally empty shell has one too.", "What a shell has below the lowest energy that is counted, as in the 2s bands of N, O and F, is left out, so its count can be short.", "Energies are from the valence-band top, and states are counted down to −12 eV, or −17 for Cs 5p and As 4s. A shell may have gaps between its marks, so its centre is a mean and needn't be a level. Weight in a distant band can pull a mark far out, and the centre too.", "The shares of the highest filled and the lowest empty state are means over any states that are degenerate with them. Those within 0.3 eV can differ, since a flatter band nearby can outweigh that state.", "The empty d shell of Cs isn't projected on, so the other atoms' shares take in part of that weight.", "These states are calculated without spin–orbit coupling, which would split Cs 5p."], "caution": "Some of these results are doubtful; see the notes after them.", "values": {"filled_shells": {"Cs 5p": {"electrons_per_atom": 5.9, "centre_eV": -10.02, "lower_mark_eV": -10.5, "upper_mark_eV": -9.5}, "As 4s": {"electrons_per_atom": 1.8, "centre_eV": -8.37, "lower_mark_eV": -10.2, "upper_mark_eV": -8.2}, "As 4p": {"electrons_per_atom": 4.7, "centre_eV": -0.34, "lower_mark_eV": -0.7, "upper_mark_eV": -0.1}, "F 2p": {"electrons_per_atom": 5.9, "centre_eV": -4.96, "lower_mark_eV": -5.2, "upper_mark_eV": -4.9}}, "shares_within_0.3_eV_of_the_valence_band_top_percent": {"As 4p": 84, "the rest": 16}, "shares_within_0.3_eV_of_the_conduction_band_bottom_percent": {"As 4p": 15, "As 4s": 7, "the rest": 77}, "shares_of_the_highest_filled_state_percent": {"As 4p": 88, "the rest": 12}, "shares_of_the_lowest_empty_state_percent": {"As 4s": 9, "As 4p": 4, "the rest": 87}}, "structure": {"cell": {"a": 10.111, "b": 17.246, "c": 7.675, "beta": 128}, "sites": [["Cs", "8f", 0.1268, 0.2027, 0.1267], ["Cs", "8f", 0.2524, 0.4744, 0.2745], ["As", "4e", 0, 0.6326, 0.25], ["F", "4e", 0, 0.0706, 0.25]], "relaxed_in": "r²SCAN+rVV10", "starting_structure": "a calculated one from the Alexandria database"}, "ground_state": {"method": "r²SCAN+rVV10", "program": "our DFT code", "energy_above_hull_meV_per_atom": 72, "magnetic_order": "none"}, "notes_on_the_results": {"notes": ["The highest energy at which Cs 5p holds most of the states is −9.30 eV, and the next band begins 0.90 eV above that.", "The rest of the states lies in shells that aren't named, such as most elements' outer s, or in no orbital, as between the atoms. At the conduction-band bottom it is so large that the named shells are a poor description. Most metals' empty p shells aren't projected on, so their neighbours' counts and shares take in part of that weight.", "The remaining notes are on the crystal's structure and ground state.", "In r²SCAN+rVV10, a gap as narrow as this crystal's is often half the real one, or less."]}, "run_times": {"this_property": ["Our DFT code, r²SCAN+rVV10 single point with density of states (12 atoms, 5×5×5 k-mesh, 8×8×8 k-mesh for the density of states): 70 s on 16 vCPUs (Intel Xeon)."]}}